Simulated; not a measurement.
{"formula": "KZn2AsH2", "space_group": "P2_1/m", "property": "relaxed structure and formation energy", "method": {"name": "r²SCAN", "program": "dft", "known_error": "On compounds other than oxides and halides in our tests, it missed measured formation enthalpies by 0.06 eV per atom and volumes by 1.6% on average. Its competing phases and elements may have used any of our builds. Put on one zero, their energies agreed within 0.13 meV per atom in nine of ten, but about one magnetic run in fifty ended in another state."}, "notes": ["The hull is built from a list of measured and predicted phases of these elements, in the same method. Most of those were relaxed by a learned potential and then loosely by DFT, which in a few left the potential's cell as it was.", "The formation energy leaves out zero-point energy, which matters with so much hydrogen.", "A label such as H1 counts that element's sites, in the structure's order.", "The formation energy is relative to bcc K, hcp Zn, black As (not its usual form) and H₂ molecules.", "Our list of phases has no other structure of this formula, so none was compared.", "The gap in r²SCAN is typically 20 to 30% too narrow, by our tests."], "structure": {"cell": {"a": 7.266, "b": 4.996, "c": 7.35, "beta": 117.89}, "sites": [["K", "2e", 0.1872, 0.25, 0.2965], ["Zn", "4f", 0.3494, 0.5002, 0.8023], ["As", "2e", 0.6891, 0.25, 0.9196], ["H", "2e", 0.1638, 0.25, 0.6801], ["H", "2e", 0.6796, 0.25, 0.3763]], "relaxed_in": "r²SCAN", "before_relaxation": {"source": "a calculated one from the Alexandria database", "space_group": "P2_1/m", "cell": {"a": 7.294, "b": 5.057, "c": 7.393, "beta": 117.19}, "sites": [["K", "2e", 0.1861, 0.25, 0.2933], ["Zn", "4f", 0.3529, 0.5001, 0.8021], ["As", "2e", 0.6943, 0.25, 0.9223], ["H", "2e", 0.1675, 0.25, 0.6788], ["H", "2e", 0.6718, 0.25, 0.3762]]}}, "values": {"formation_energy_eV_per_atom": -0.264, "energy_above_hull_meV_per_atom": 43, "cohesive_energy_eV_per_atom": 2.15, "band_gap_eV": 2.12, "gap_is_direct": false, "least_direct_gap_eV": 2.34, "density_g_per_cm3": 3.48, "volume_Å3_per_atom": 19.65, "magnetic_order": "none", "dimensions_of_bonding": 3, "is_polar": false, "nearest_neighbours_Å": {"Zn–H": 1.75, "Zn–As": 2.52, "K–H": 2.9}, "neighbours": {"K": "4 H (1 at 2.90, 2 at 3.28 and 1 at 3.34 Å) and 3 As (2 at 3.30 and 1 at 3.37 Å)", "Zn": "2 H at 1.75 Å (109° apart), 3 Zn (2 at 2.50 and 1 at 2.70 Å) and 2 As at 2.52 and 2.53 Å [ZnH₂As₂ tetrahedron, angles 103 to 115°]", "As": "4 Zn (2 at 2.52 and 2 at 2.53 Å) and 3 K (2 at 3.30 and 1 at 3.37 Å)", "H1": "2 Zn at 1.75 Å (91° apart) and 1 K at 2.90 Å", "H2": "2 Zn at 1.75 Å (91° apart) and 3 K (2 at 3.28 and 1 at 3.34 Å)"}, "shortest_distances_of_other_pairs_Å": {"K–Zn": 3.56}, "lowest_mixture_of_other_formulas": [{"formula": "KZnAs", "space_group": "P6_3/mmc", "share_of_atoms": 0.444, "formation_energy_eV_per_atom": -0.606, "structure_is_from": "the Materials Project"}, {"formula": "H2", "share_of_atoms": 0.333}, {"formula": "KZn13", "space_group": "Fm-3c", "share_of_atoms": 0.173, "formation_energy_eV_per_atom": -0.105, "structure_is_from": "the Materials Project"}, {"formula": "KZn4As3", "space_group": "Cmcm", "share_of_atoms": 0.049, "formation_energy_eV_per_atom": -0.392, "structure_is_from": "our own calculations"}], "energy_above_that_mixture_meV_per_atom": 43}, "notes_on_the_results": {"notes": ["DFT reaches this structure both by itself and after a learned potential has taken the relaxation's first steps. No distortion of lower symmetry was looked for, except any that an order of spins or orbitals brings, so the crystal may be unstable against one.", "Through its 2 As and 2 H, Zn shares edges with 3 Zn, and corners with 2 Zn (Zn–As–Zn 93°). That count leaves out K.", "No moments survive from a start with parallel spins.", "The band gap is indirect, from Γ to the zone-boundary point k = (0, 0, 0.5). The least direct gap lies at a point near k = (0.22, 0, −0.52). Here k is in the reciprocal axes of the conventional cell."]}, "run_times": {"relaxation_and_ground_state": ["The learned potential PET-MAD, first guess at the structure, which DFT may not use (12 atoms): 14 s on 4 vCPUs (AMD EPYC).", "r²SCAN single point, 3 runs (12 atoms): from 26 s (150 k-points) to 28 s (48 k-points, spin-polarised) on 4 vCPUs (Intel Xeon), summing to 82 s.", "r²SCAN relaxation (12 atoms, 48 k-points, 8 steps): 11 s on 16 vCPUs (Intel Xeon).", "r²SCAN relaxation (12 atoms, 24 k-points, 4 steps): 14 s on 4 vCPUs (Intel Xeon).", "r²SCAN single point with band energies (12 atoms, 48 k-points, bands at 114 k-points): 5 s on 16 vCPUs (AMD EPYC).", "r²SCAN single point with band energies, 3 runs (12 atoms, 48 k-points): from 15 s (bands at 30 k-points) to 23 s (bands at 10 k-points) on 4 vCPUs (Intel Xeon), summing to 60 s.", "Together these used 16 vCPU-minutes."]}}